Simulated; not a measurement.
{"formula": "K2La2Ti3O10", "space_group": "I4/mmm", "property": "infrared spectrum", "method": {"name": "r²SCAN, from the harmonic vibrations at Γ and the Born charges", "program": "dft", "known_error": "In our tests of r²SCAN on 200 measured infrared and Raman lines of 41 crystals, half of the frequencies were within 1.6% and nine in ten within 7%, soft ones worst, but no intensity was compared with a measurement."}, "notes": ["By symmetry, the optical modes are 6A1g + B1g + 7Eg, seen in Raman spectra alone; 7A2u + 9Eu, seen in infrared spectra alone; and 2B2u, seen in neither.", "Only a few kinds of bond are examined in naming a mode's motion, so it may also stretch others.", "The lines are at their harmonic, transverse frequencies. Stability away from Γ wasn't calculated. Intensities are areas, averaged over directions and for a mole of the formula as it's written. A relative one has the largest as 100, and is null where symmetry forbids the line. Brackets give the direction of the field that is absorbed. Only the main shares of the kinetic energy are given.", "The remaining notes are on the crystal's structure and ground state.", "The gap in r²SCAN is typically 20 to 30% too narrow, by our tests."], "caution": "Some of these results are doubtful; see the notes after them.", "structure": {"cell": {"a": 3.881, "c": 29.713}, "sites": [["K", "4e", 0, 0, 0.2922], ["La", "4e", 0, 0, 0.4282], ["Ti", "2a", 0, 0, 0], ["Ti", "4e", 0, 0, 0.1408], ["O", "4c", 0, 0.5, 0], ["O", "4e", 0, 0, 0.0645], ["O", "4e", 0, 0, 0.1995], ["O", "8g", 0, 0.5, 0.1275]], "relaxed_in": "r²SCAN", "starting_structure": "a calculated one from the Materials Project"}, "values": {"infrared_active_lines": 16, "strongest_line_cm-1": 43, "its_intensity_km_per_mol": 4630, "total_intensity_km_per_mol": 22219, "highest_polar_longitudinal_frequency_cm-1": 884, "lines": [{"frequency_cm-1": 43, "symmetry": "Eu (⊥ c)", "relative_intensity": 100, "raman_active": false, "kinetic_energy": "O 59%, La 36%"}, {"frequency_cm-1": 53, "symmetry": "Eg", "relative_intensity": null, "raman_active": true, "kinetic_energy": "La 71%"}, {"frequency_cm-1": 100, "symmetry": "Eu (⊥ c)", "relative_intensity": 8, "raman_active": false, "kinetic_energy": "K 48%, O 28%, Ti 18%"}, {"frequency_cm-1": 107, "symmetry": "Eg", "relative_intensity": null, "raman_active": true, "kinetic_energy": "K 52%, La 23%"}, {"frequency_cm-1": 111, "symmetry": "A1g", "relative_intensity": null, "raman_active": true, "kinetic_energy": "La 55%, O 20%, Ti 18%"}, {"frequency_cm-1": 118, "symmetry": "A2u (∥ c)", "relative_intensity": 9, "raman_active": false, "kinetic_energy": "K 77%, O 15%"}, {"frequency_cm-1": 153, "symmetry": "Eu (⊥ c)", "relative_intensity": 51, "raman_active": false, "kinetic_energy": "Ti 49%, O 26%, K 24%"}, {"frequency_cm-1": 160, "symmetry": "A1g", "relative_intensity": null, "raman_active": true, "kinetic_energy": "K 93%"}, {"frequency_cm-1": 172, "symmetry": "Eg", "relative_intensity": null, "raman_active": true, "kinetic_energy": "K 36%, O 32%, Ti 27%"}, {"frequency_cm-1": 181, "symmetry": "Eu (⊥ c)", "relative_intensity": 10, "raman_active": false, "kinetic_energy": "Ti 46%, O 37%"}, {"frequency_cm-1": 186, "symmetry": "A2u (∥ c)", "relative_intensity": 4, "raman_active": false, "kinetic_energy": "La 52%, Ti 25%, O 21%"}, {"frequency_cm-1": 215, "symmetry": "A2u (∥ c)", "relative_intensity": 2, "raman_active": false, "kinetic_energy": "Ti 52%, O 39%"}, {"frequency_cm-1": 216, "symmetry": "Eu (⊥ c)", "relative_intensity": 45, "raman_active": false, "kinetic_energy": "O 62%, Ti 33%"}, {"frequency_cm-1": 218, "symmetry": "A1g", "relative_intensity": null, "raman_active": true, "kinetic_energy": "Ti 44%, La 36%, O 20%"}, {"frequency_cm-1": 233, "symmetry": "B2u", "relative_intensity": null, "raman_active": false, "kinetic_energy": "O 100%"}, {"frequency_cm-1": 254, "symmetry": "Eg", "relative_intensity": null, "raman_active": true, "kinetic_energy": "O 73%, Ti 23%"}, {"frequency_cm-1": 259, "symmetry": "Eu (⊥ c)", "relative_intensity": 13, "raman_active": false, "kinetic_energy": "O 93%"}, {"frequency_cm-1": 272, "symmetry": "Eg", "relative_intensity": null, "raman_active": true, "kinetic_energy": "O 79%, Ti 19%"}, {"frequency_cm-1": 281, "symmetry": "Eu (⊥ c)", "relative_intensity": 69, "raman_active": false, "kinetic_energy": "O 72%, Ti 27%"}, {"frequency_cm-1": 297, "symmetry": "Eg", "relative_intensity": null, "raman_active": true, "kinetic_energy": "O 94%"}, {"frequency_cm-1": 308, "symmetry": "B1g", "relative_intensity": null, "raman_active": true, "kinetic_energy": "O 100%"}, {"frequency_cm-1": 312, "symmetry": "B2u", "relative_intensity": null, "raman_active": false, "kinetic_energy": "O 100%"}, {"frequency_cm-1": 450, "symmetry": "A2u (∥ c)", "relative_intensity": 19, "raman_active": false, "kinetic_energy": "O 67%, Ti 32%"}, {"frequency_cm-1": 484, "symmetry": "A2u (∥ c)", "relative_intensity": 10, "raman_active": false, "kinetic_energy": "O 81%, Ti 16%"}, {"frequency_cm-1": 503, "symmetry": "A1g", "relative_intensity": null, "raman_active": true, "kinetic_energy": "O 88%"}, {"frequency_cm-1": 539, "symmetry": "Eu (⊥ c)", "relative_intensity": 20, "raman_active": false, "kinetic_energy": "O 99%", "motion": "stretches Ti–O"}, {"frequency_cm-1": 543, "symmetry": "Eg", "relative_intensity": null, "raman_active": true, "kinetic_energy": "O 99%", "motion": "stretches Ti–O"}, {"frequency_cm-1": 577, "symmetry": "Eu (⊥ c)", "relative_intensity": 51, "raman_active": false, "kinetic_energy": "O 99%", "motion": "stretches Ti–O"}, {"frequency_cm-1": 614, "symmetry": "A2u (∥ c)", "relative_intensity": 52, "raman_active": false, "kinetic_energy": "O 78%, Ti 22%", "motion": "stretches Ti–O"}, {"frequency_cm-1": 681, "symmetry": "A1g", "relative_intensity": null, "raman_active": true, "kinetic_energy": "O 98%", "motion": "stretches Ti–O"}, {"frequency_cm-1": 834, "symmetry": "A2u (∥ c)", "relative_intensity": 17, "raman_active": false, "kinetic_energy": "O 75%, Ti 25%", "motion": "stretches Ti–O"}, {"frequency_cm-1": 876, "symmetry": "A1g", "relative_intensity": null, "raman_active": true, "kinetic_energy": "O 73%, Ti 27%", "motion": "stretches Ti–O"}]}, "ground_state": {"method": "r²SCAN", "program": "dft", "energy_above_hull_meV_per_atom": 0, "magnetic_order": "none"}, "notes_on_the_results": {"notes": ["The Born charges, as means over directions and each element's atoms, are 1.32 for K, 3.97 for La, 5.37 for Ti and −2.67 for O. A line's dipole needn't follow from the mean Born charges, since their principal values run from 1.14 to 1.68 for K, from 4.38 to 6.63 for Ti and from −5.32 to −1.31 for O.", "The polar mode at 43 cm⁻¹ is so soft that a small error in the forces would move it far."]}, "run_times": {"this_property": ["r²SCAN DFPT Γ-point phonons, permittivity and Born charges with their ground state (17 atoms, 81 k-points, further k-points of its own for the field's response): 58 s on 16 vCPUs (Intel Xeon)."]}}